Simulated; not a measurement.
{"formula": "Ca8Ga3", "space_group": "P-1", "property": "relaxed structure and formation energy", "method": {"name": "r²SCAN", "program": "dft", "known_error": "On alloys and other crystals with few anions or none in our tests, it missed measured formation enthalpies by 0.05 eV per atom and volumes by 1.5% on average. Its competing phases and elements may have used any of our builds. Put on one zero, their energies agreed within 0.13 meV per atom in nine of ten, but about one magnetic run in fifty ended in another state."}, "notes": ["A learned potential took the relaxation's first steps, and DFT finished it. No distortion of lower symmetry was looked for, except any that an order of spins or orbitals brings, so the crystal may be unstable against one.", "The hull is built from a list of measured and predicted phases of these elements, in the same method. Most of those were relaxed by a learned potential and then loosely by DFT, which in a few left the potential's cell as it was.", "The states at the Fermi level are averaged over about 0.1 eV.", "A label such as Ca1 counts that element's sites, in the structure's order.", "The formation energy is relative to fcc Ca and α-Ga.", "Our list of phases has no other structure of this formula, so none was compared."], "caution": "Some of these results are doubtful; see the notes after them.", "structure": {"cell": {"a": 9.329, "b": 9.377, "c": 9.427, "alpha": 98.98, "beta": 101.01, "gamma": 119.9}, "sites": [["Ca", "2i", 0.0302, 0.6985, 0.1459], ["Ca", "2i", 0.052, 0.7161, 0.7953], ["Ca", "2i", 0.1714, 0.1195, 0.389], ["Ca", "2i", 0.2014, 0.4895, 0.6104], ["Ca", "2i", 0.2775, 0.1497, 0.8012], ["Ca", "2i", 0.3757, 0.4026, 0.1506], ["Ca", "2i", 0.4145, 0.7656, 0.3964], ["Ca", "2i", 0.4642, 0.0618, 0.1698], ["Ga", "1a", 0, 0, 0], ["Ga", "1h", 0.5, 0.5, 0.5], ["Ga", "2i", 0.1764, 0.8408, 0.5255], ["Ga", "2i", 0.3269, 0.6657, -0.0001]], "relaxed_in": "r²SCAN", "before_relaxation": {"source": "a guess, made by putting other elements into another crystal's structure, and relaxing or resizing it with learned potentials", "space_group": "P-1", "cell": {"a": 9.336, "b": 9.405, "c": 9.49, "alpha": 98.98, "beta": 101.15, "gamma": 119.72}, "sites": [["Ca", "2i", 0.0282, 0.6974, 0.1464], ["Ca", "2i", 0.0554, 0.72, 0.7983], ["Ca", "2i", 0.1694, 0.1187, 0.3878], ["Ca", "2i", 0.2004, 0.4914, 0.6092], ["Ca", "2i", 0.2783, 0.15, 0.8], ["Ca", "2i", 0.3753, 0.402, 0.1483], ["Ca", "2i", 0.4142, 0.7667, 0.3953], ["Ca", "2i", 0.4645, 0.0611, 0.1686], ["Ga", "1a", 0, 0, 0], ["Ga", "1h", 0.5, 0.5, 0.5], ["Ga", "2i", 0.1744, 0.8399, 0.5238], ["Ga", "2i", 0.3283, 0.6659, 0]]}}, "values": {"formation_energy_eV_per_atom": -0.339, "energy_above_hull_meV_per_atom": 12, "cohesive_energy_eV_per_atom": 2.63, "band_gap_eV": 0.0, "states_at_fermi_level_per_eV_per_atom": 0.19, "unenhanced_sommerfeld_coefficient_mJ_per_K2_per_mol_of_atoms": 0.46, "density_g_per_cm3": 2.62, "volume_Å3_per_atom": 30.48, "magnetic_order": "antiferromagnetic", "kind_of_order_is_decided_in_this_method": true, "net_moment_μB_per_formula_unit": 0.0, "dimensions_of_bonding": 3, "is_polar": false, "nearest_neighbours_Å": {"Ca–Ga": 3.04}, "neighbours": {"Ca1, Ca3, Ca6 and Ca7": "4 Ga at 3.04 to 3.66 Å and 8 Ca at 3.37 to 3.91 Å", "Ca2": "3 Ga (1 at 3.14, 1 at 3.18 and 1 at 3.33 Å) and 10 Ca at 3.37 to 4.18 Å", "Ca4": "4 Ga at 3.12 to 3.61 Å and 7 Ca at 3.49 to 3.69 Å", "Ca5": "3 Ga (1 at 3.17, 1 at 3.18 and 1 at 3.35 Å) and 9 Ca at 3.40 to 3.98 Å", "Ca8": "3 Ga (1 at 3.22, 1 at 3.26 and 1 at 3.57 Å) and 11 Ca at 3.53 to 4.07 Å [1 more Ga at 4.03 Å]", "Ga1": "10 Ca at 3.33 to 3.46 Å", "Ga2": "8 Ca at 3.09 to 3.20 Å [cube]", "Ga3 and Ga4": "10 Ca at 3.04 to 3.66 Å"}, "lowest_mixture_of_other_formulas": [{"formula": "Ca28Ga11", "space_group": "Imm2", "share_of_atoms": 0.967, "formation_energy_eV_per_atom": -0.362, "structure_is_from": "the Materials Project"}, {"formula": "Ca", "share_of_atoms": 0.033}], "energy_above_that_mixture_meV_per_atom": 12}, "notes_on_the_results": {"notes": ["The relaxed crystal is itself among the listed phases, one built by analogy with a form of Ca₈Al₃.", "DFT often gives a metal weak moments that the real one lacks, so this one's may not be real."]}, "run_times": {"relaxation_and_ground_state": ["The learned potential PET-MAD, first guess at the structure, which DFT may not use (22 atoms): 13 s on 4 vCPUs (Intel Xeon).", "r²SCAN single point, 15 runs: from 13 s (22 atoms, 4×4×4 k-mesh, light settings) to 6.2 min (44 atoms, 90 k-points, spin-polarised) on 16 vCPUs, summing to 21 min.", "r²SCAN relaxation, 2 runs (22 atoms, 4×4×4 k-mesh, 4 steps): 16 s and 2.5 min (spin-polarised) on 16 vCPUs (AMD EPYC).", "r²SCAN single point with band energies (44 atoms, 90 k-points, bands at 130 k-points, spin-polarised): 7.4 min on 16 vCPUs (Intel Xeon).", "Together these used 8.3 vCPU-hours."]}}